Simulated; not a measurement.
{"formula": "C4H2O4Pb", "space_group": "P2_1/c", "property": "Bader charges", "method": {"name": "r²SCAN+rVV10, with Bader's analysis of the density", "program": "our DFT code", "known_error": "In our tests on over 100 crystals, our DFT code's and VASP's mean charges of an element differed by 0.01 e in the median, and by about 0.3 e at most, in perchlorates, where our DFT code's match a calculation with all the electrons."}, "notes": ["Sites are numbered by element in the order of the structure's list, and are given only where an element's atoms differ by 0.05 e or more.", "A Bader charge is not an oxidation state: in a salt it's usually smaller, and in an alloy it also counts how the atoms share the space.", "Our own script averages the atoms' charges, and gives any maximum of the density on a bond between two like atoms of a non-metal or metalloid to those atoms.", "The values leave out spin–orbit coupling.", "The remaining notes are on the crystal's structure and ground state.", "The gap in r²SCAN+rVV10 is typically 20 to 30% too narrow, by our tests."], "structure": {"cell": {"a": 9.682, "b": 6.851, "c": 8.215, "beta": 110.54}, "sites": [["Pb", "4e", 0.0885, 0.185, 0.3969], ["H", "4e", 0.4342, 0.7238, 0.493], ["H", "4e", 0.516, 0.5681, 0.7763], ["C", "4e", 0.2022, 0.6356, 0.4053], ["C", "4e", 0.301, 0.0468, 0.259], ["C", "4e", 0.3559, 0.6412, 0.5336], ["C", "4e", 0.4021, 0.557, 0.6903], ["O", "4e", 0.1184, 0.721, 0.8951], ["O", "4e", 0.1643, 0.0081, 0.8006], ["O", "4e", 0.1656, 0.068, 0.1592], ["O", "4e", 0.3456, 0.1073, 0.4131]], "relaxed_in": "r²SCAN+rVV10", "starting_structure": "a measured one from the Crystallography Open Database"}, "values": {"mean_charges_e": {"Pb": 1.51, "H": 0.13, "C": 0.82, "O": -1.26}, "charges_of_unlike_sites_e": {"C1": 1.72, "C2": 1.64, "C3": -0.09, "C4": 0.0}, "mean_basin_volumes_Å3": {"Pb": 21.6, "H": 5.9, "C": 8.4, "O": 15.1}}, "ground_state": {"method": "r²SCAN+rVV10", "program": "our DFT code", "energy_above_hull_meV_per_atom": 207, "magnetic_order": "none"}, "run_times": {"this_property": ["Our DFT code, r²SCAN+rVV10 single point with Bader charges (44 atoms, 80 k-points): 26 s on 16 vCPUs (AMD EPYC)."]}}